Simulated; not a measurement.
{"step": "PF* → F* + P*", "face": "Rh(111)", "about": "Part of a network of reactions for the thermal atomic layer deposition of Rh on itself. The slab was cut from the crystal at rev-vdW-DF2's lattice (a = 3.811 Å), and is 6.6 Å thick, with its lowest 50% of atoms held. In rev-vdW-DF2's tests of this slab with Cl, CO and an adatom, a finer k-mesh than the energies' moved an energy of adsorption by up to 0.01 eV (0.6%), a wider cell (where the site was the same) by 0.04 eV (2.1%), and more held layers by 0.06 eV (3.0%), where the percentages are of those energies' mean size. The clean slab has no moment in rev-vdW-DF2, but r²SCAN+rVV10 has a magnetic state that is 3 meV an atom lower, which isn't used.", "method": "Plane-wave PAW DFT in our DFT code. rev-vdW-DF2 made the structures and vibrations, from starts that learned potentials proposed, and r²SCAN+rVV10, optB88-vdW and RPBE are single points on those structures. optB88-vdW is close kin to rev-vdW-DF2, so their agreement shows little, and RPBE has no dispersion, so it binds large fragments too weakly. A star marks what is adsorbed. Each fragment is alone in its cell on a clean face, where a film that grows is crowded and rough. Energies are electronic, with no zero-point energy unless they say so. The slab is Rh64, with its lowest 32 atoms held, in a cell of 1.01 nm² by 22.5 Å, with a dipole correction. Its k-mesh is 2×2 shifted for structures and 3×3 shifted for energies, which are extrapolated from a Gaussian smearing of 0.2 eV. Each energy had a search for lower electronic states. rev-vdW-DF2's also tested for a magnet, and the other methods have spin only where it found one. Wavenumbers are with the slab held still, so by the reduced mass the stretch of a bond to one of its atoms is too low, by up to about half where that atom is much the lighter. Reactants and products are each at their lowest found, and apart, from runs that aren't among those timed here. Atoms count as bonded within 1.22 times the sum of their covalent radii plus 0.1 Å, and hollows of different stacking aren't told apart.", "search": "The learned potential PET-MAD began 18 scans and 40 guesses with the bonds half made, and refined the lowest, which it also tried at 24 other places. Another learned potential climbed from 32 copies of the lowest tops. DFT tried 3 of the lowest paths, and a lower one may exist. Moves between sites and conformers are taken to be faster than the step. One calculator jumped between all these structures, which is the likely cause of any warning on its trajectory's energy.", "known_errors": ["Against 15 barriers of small molecules on Ru, Rh, Ir and NiAl, derived from measurements (three are those of functionals that match molecular beams, one of them RPBE), the mean absolute error was 0.41 eV (46% of the mean size) in rev-vdW-DF2, 0.50 (55%) in r²SCAN+rVV10, 0.35 (39%) in optB88-vdW and 0.16 (18%) in RPBE. On average rev-vdW-DF2 put the 7 from the gas 0.56 eV (77%) too low, the 5 splittings on the surface 0.29 eV (31%) too low and the 3 recombinations 0.28 eV (22%) too high. In rev-vdW-DF2, 29 differences between them of over 0.2 eV (0.87 on average) were 58% off, and 86% had the right sign. So rev-vdW-DF2 missed our pass mark (0.2 eV and 25%, with differences under 50% off and 85% right in sign). RPBE met it. Trends between faces are barely tested. No measured case had a halogen, a precursor or a large ligand, or was on Mo or a silicide.", "A random 162 steps were searched again on PET-MAD alone, about three times as hard and from another seed. In rev-vdW-DF2 its top was over 0.1 eV lower (about 14% of a typical barrier) in 24, and that much higher in 11. Only 10 of the lower ones were converged saddles that lead to the products, and those were at most 0.5 eV lower.", "As a test of the program alone, VASP made r²SCAN+rVV10 single points on the same structures for 1099 steps of smaller fragments without spin. Its barriers differed from our DFT code's by a mean 0.004 eV (0.6% of their mean size), and by at most 0.03."], "outcome": "The top is a saddle that was converged on DFT's forces, with a negative curvature along its mode. DFT relaxations from its two sides gave the structures before and after it. Those could stop at 0.05 eV/Å, so either may be a shelf and no true minimum.", "top_above_the_reactants_eV": {"rev-vdW-DF2": 0.99, "r²SCAN+rVV10": 1.13, "optB88-vdW": 0.91, "RPBE": 1.08, "range": "0.22 eV, 21% of their mean size (0.22 eV without RPBE)"}, "reaction_energy_eV": {"rev-vdW-DF2": 0.52, "r²SCAN+rVV10": 0.44, "optB88-vdW": 0.46, "RPBE": 0.67, "range": "0.23 eV, 44% of their mean size (0.08 eV without RPBE)", "signs": "agree"}, "rates": {"about": "By transition-state theory, at kT/h over the highest in free energy of the top and the two sides, with no tunnelling, diffusion or count of equivalent paths. Where two fragments meet, a constant is per site, and is to be multiplied by both coverages. The adsorbate's atoms vibrate harmonically on a rigid slab, with imaginary modes and those under 50 cm⁻¹ raised to that, which understates the entropy of what is loosely bound.", "°C": [200, 300, 400], "forward": {"rev-vdW-DF2_zero_point_change_to_the_top_eV": -0.04, "rev-vdW-DF2_prefactor_over_the_top_at_300_°C_per_s": "7.3e+12", "log10_rate_constant_per_s": {"rev-vdW-DF2": [2.8, 4.6, 5.8], "r²SCAN+rVV10": [1.2, 3.3, 4.8], "optB88-vdW": [3.5, 5.2, 6.4], "RPBE": [1.8, 3.7, 5.1], "range": [2.3, 1.9, 1.6], "range_without_RPBE": [2.3, 1.9, 1.6]}}, "backward": {"rev-vdW-DF2_zero_point_change_to_the_top_eV": -0.01, "rev-vdW-DF2_prefactor_over_the_top_at_300_°C_per_s": "5.3e+12", "log10_rate_constant_per_s": {"rev-vdW-DF2": [7.9, 8.7, 9.3], "r²SCAN+rVV10": [5.5, 6.8, 7.7], "optB88-vdW": [8.0, 8.9, 9.5], "RPBE": [8.5, 9.3, 9.8], "range": [3.0, 2.5, 2.1], "range_without_RPBE": [2.5, 2.1, 1.8]}}}, "in_rev-vdW-DF2": {"apart": {"PF*": "P to 3 Rh", "F*": "F to 3 Rh", "P*": "P to 3 Rh"}, "along_the_path": {"before": {"eV_against_the_top_on_the_structures_mesh": -1.04, "parting_F1–P2_Å": 1.59, "bonded": "P to 3 Rh"}, "top": {"eV_against_the_top_on_the_structures_mesh": 0.0, "parting_F1–P2_Å": 2.08, "bonded": "F to 1 Rh; P to 3 Rh"}, "after": {"eV_against_the_top_on_the_structures_mesh": -0.36, "parting_F1–P2_Å": 3.43, "bonded": "F to 1 Rh; P to 3 Rh"}}, "at_the_top": {"bonds_to_the_slab_Å": {"F1–Rh(s)": [2.14], "P2–Rh(s)": [2.22, 2.22, 2.56]}, "own_bonds_Å": {"F1–P2": 2.08}, "bader_charge_e": -0.18, "bader_charges_e": {"F1": -0.63, "P2": 0.45}, "work_function_eV": {"clean": 5.43, "with_it": 5.67}, "d_band_centre_of_the_bonded_atoms_when_clean_eV": -1.77, "largest_move_of_a_slab_atom_Å": 0.11, "wavenumbers_cm-1": "202i 102 120 257 330 360", "structure_Å": "F1 0.00 0.00 2.14; P2 1.76 -1.02 1.70; Rh(s) -0.56 0.32 0.10; Rh(s) 0.75 -2.08 0.03; Rh(s) 3.50 -2.02 0.11; Rh(s) 2.18 0.39 0.03"}}, "run_times": ["a search for a fragment's poses with the learned potential PET-MAD (66 atoms): 117 s on 16 vCPUs (AMD EPYC).", "a search for a step's saddles with the learned potential PET-MAD (66 atoms): 777 s on 16 vCPUs (AMD EPYC).", "rev-vdW-DF2 search for a saddle and its ends in our DFT code, with the learned potential PET-MAD choosing the steps, 2 runs (66 atoms): 439 to 613 s each on 16 vCPUs (AMD EPYC).", "rev-vdW-DF2 relaxation of a slab in our DFT code (64 atoms): 27 s on 16 vCPUs (AMD EPYC).", "rev-vdW-DF2 single point on a slab in our DFT code, with a search for lower electronic states, 3 runs (64 to 66 atoms): 21 to 313 s each on 16 vCPUs (AMD EPYC).", "r²SCAN+rVV10 single point on a slab in our DFT code, with a search for lower electronic states, 2 runs (64 to 66 atoms): 103 to 180 s each on 16 vCPUs (AMD EPYC).", "optB88-vdW single point on a slab in our DFT code, with a search for lower electronic states, 2 runs (64 to 66 atoms): 43 to 56 s each on 16 vCPUs (AMD EPYC).", "RPBE single point on a slab in our DFT code, with a search for lower electronic states, 2 runs (64 to 66 atoms): 26 to 60 s each on 16 vCPUs (AMD EPYC).", "searches for saddles and their ends with a learned potential, and not DFT (66 atoms): 14 s on one shared H100.", "rev-vdW-DF2 force constants of an adsorbate by finite differences in our DFT code (66 atoms): 190 s on 16 vCPUs (AMD EPYC)."]}